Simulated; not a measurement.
{"formula": "LiCaMgSiN3", "space_group": "C2/m", "property": "dielectric response", "method": {"name": "r²SCAN perturbation theory, at 0 K", "program": "dft", "known_error": "In our tests against measurements, in r²SCAN, electronic permittivities of main-group and closed-shell compounds were typically 4% too high (65 crystals), and static ones under 20 were 4% off (85, mostly measured at room temperature)."}, "notes": ["The indices and the reflectance, at normal incidence, hold well below the gap and above the vibrations, and the polarisability is by Clausius and Mossotti's relation. A single permittivity is a mean over directions, and the single index and the reflectance follow from the mean electronic permittivity. The principal indices are listed lowest first, and the birefringence is their spread.", "Tensors have x along a and y in the plane of a and b, and a Born tensor is that of the atom at its site's listed position, with a row for each direction of the field. An element's sites are numbered in the structure's order.", "The listed frequencies are harmonic, at Γ and transverse, with each degenerate set given once. Stability away from Γ wasn't calculated.", "The remaining notes are on the crystal's structure and ground state.", "The gap in r²SCAN is typically 20 to 30% too narrow, by our tests."], "caution": "Some of these results are doubtful; see the notes after them.", "structure": {"cell": {"a": 5.55, "b": 9.82, "c": 5.984, "beta": 97.03}, "sites": [["Li", "4i", 0.1804, 0, 0.41], ["Ca", "4g", 0, 0.1804, 0], ["Mg", "4h", 0, 0.2648, 0.5], ["Si", "4i", 0.37, 0, 0.8216], ["N", "4i", 0.3081, 0, 0.1102], ["N", "8j", 0.2464, 0.3549, 0.3103]], "relaxed_in": "r²SCAN", "starting_structure": "a calculated one from the Materials Project"}, "values": {"static_permittivity": 13.5, "electronic_permittivity": 4.43, "ionic_permittivity": 9.11, "refractive_index": 2.11, "principal_refractive_indices": [2.066, 2.119, 2.132], "birefringence": 0.065, "reflectance_below_the_gap": 0.127, "electronic_polarisability_Å3_per_formula_unit": 10.3, "static_permittivity_tensor": [[13.2, 0, 2.9], [0, 15.3, 0], [2.9, 0, 12.2]], "electronic_permittivity_tensor": [[4.46, 0, 0.08], [0, 4.54, 0], [0.08, 0, 4.3]], "born_charges_e": [{"site": "Li", "mean": 1.07, "tensor": [[1.06, 0, 0.04], [0, 0.94, 0], [0.05, 0, 1.2]]}, {"site": "Ca", "mean": 2.32, "tensor": [[2.45, 0, -0.16], [0, 2.49, 0], [-0.19, 0, 2.04]]}, {"site": "Mg", "mean": 1.93, "tensor": [[1.9, 0, 0.02], [0, 1.87, 0], [0.03, 0, 2.01]]}, {"site": "Si", "mean": 2.55, "tensor": [[2.35, 0, 0.65], [0, 2.67, 0], [0.57, 0, 2.62]]}, {"site": "N1", "mean": -2.66, "tensor": [[-3.1, 0, -0.19], [0, -2.2, 0], [-0.09, 0, -2.68]]}, {"site": "N2", "mean": -2.6, "tensor": [[-2.33, 0.25, -0.17], [0.32, -2.89, 0.5], [-0.19, 0.4, -2.59]]}], "infrared_active_frequencies_cm-1": [173, 177, 217, 256, 269, 289, 345, 354, 431, 435, 498, 511, 537, 582, 729, 741, 853, 876], "permittivity_that_each_adds": [1.22, 1.39, 1.24, 0.77, 0.45, 0.96, 0.23, 0.59, 0.71, 0.06, 0.03, 0.07, 0.29, 0.03, 0.29, 0.27, 0.17, 0.33], "other_optical_frequencies_cm-1": [96, 176, 184, 219, 238, 273, 315, 326, 363, 388, 425, 426, 470, 471, 532, 535, 610, 662, 779, 901, 937], "highest_polar_longitudinal_frequency_cm-1": 983}, "ground_state": {"method": "r²SCAN", "program": "dft", "energy_above_hull_meV_per_atom": 3, "magnetic_order": "none"}, "notes_on_the_results": {"notes": ["The k-mesh may be coarse for the vibrations. It wasn't refined further, since a small error in their forces would change the static permittivity by under 4%.", "Of the 9.11 that the ions add to the mean permittivity, 1.39 comes from the vibration at 177 cm⁻¹ (kinetic energy 70% Ca, 12% Mg and 12% N), 1.24 from that at 217 cm⁻¹ (64% Li, 21% Ca and 12% N) and 1.22 from that at 173 cm⁻¹ (66% Ca, 14% N and 13% Mg). The polar vibrations' mean frequency, weighted by what each adds and taken over inverse squares, is 243 cm⁻¹.", "The lowest optical vibration's kinetic energy is 51% N and 36% Ca, and the highest one's 77% N and 22% Si.", "The structure's symmetry forbids piezoelectricity."]}, "run_times": {"this_property": ["r²SCAN DFPT Γ-point phonons, permittivity and Born charges with their ground state (14 atoms, 60 k-points, further k-points of its own for the field's response): 23 s on 16 vCPUs (AMD EPYC)."]}}